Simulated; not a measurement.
{"formula": "Ba2Au2Bi", "space_group": "Immm", "property": "relaxed structure and formation energy", "method": {"name": "r²SCAN+rVV10", "program": "our DFT code"}, "notes": ["A learned potential took the relaxation's first steps, and DFT finished it. No distortion of lower symmetry was looked for, except any that an order of spins or orbitals brings, so the crystal may be unstable against one.", "The values with spin–orbit coupling rest on a further run, with no atom moved. All the others leave it out. In our tests on six compounds, our DFT code and VASP differed by 0.01 eV per atom on average in the coupling's effect on the formation energy.", "The hull is built from a list of measured and predicted phases of these elements, in the same method. Most of those were relaxed by a learned potential and then loosely by DFT, which in a few left the potential's cell as it was.", "In our tests the cohesive energies of 22 transition metals missed by 0.4 eV per atom on average, and a compound carries its elements' errors in proportion.", "Without spin–orbit coupling, which lowers free atoms of Tl, Pb, Bi and Po, the cohesive energy is too high.", "The states at the Fermi level are averaged over about 0.1 eV.", "The formation energy is relative to bcc Ba, fcc Au and rhombohedral Bi.", "Our list of phases has no other structure of this formula, so none was compared."], "structure": {"cell": {"a": 5.024, "b": 6.791, "c": 9.032}, "sites": [["Ba", "4i", 0, 0, 0.2924], ["Au", "4g", 0, 0.2946, 0], ["Bi", "2b", 0, 0.5, 0.5]], "relaxed_in": "r²SCAN+rVV10", "before_relaxation": {"source": "a calculated one from the Alexandria database", "space_group": "Immm", "cell": {"a": 5.028, "b": 7.038, "c": 9.248}, "sites": [["Ba", "4i", 0, 0, 0.2899], ["Au", "4g", 0, 0.2967, 0], ["Bi", "2b", 0, 0.5, 0.5]]}}, "values": {"formation_energy_eV_per_atom": -0.863, "energy_above_hull_meV_per_atom": 63, "cohesive_energy_eV_per_atom": 3.79, "band_gap_eV": 0.0, "states_at_fermi_level_per_eV_per_atom": 0.35, "unenhanced_sommerfeld_coefficient_mJ_per_K2_per_mol_of_atoms": 0.81, "density_g_per_cm3": 9.46, "volume_Å3_per_atom": 30.81, "magnetic_order": "none", "formation_energy_with_spin_orbit_eV_per_atom": -0.846, "band_gap_with_spin_orbit_eV": 0.0, "states_at_fermi_level_with_spin_orbit_per_eV_per_atom": 0.38, "dimensions_of_bonding": 3, "is_polar": false, "nearest_neighbours_Å": {"Au–Au": 2.79, "Au–Bi": 3.21, "Ba–Au": 3.31}, "neighbours": {"Ba": "6 Au (2 at 3.31 and 4 at 3.43 Å), 4 Bi (2 at 3.64 and 2 at 3.88 Å) and 1 Ba at 3.75 Å", "Au": "1 Au at 2.79 Å, 2 Bi at 3.21 Å and 6 Ba (2 at 3.31 and 4 at 3.43 Å)", "Bi": "4 Au at 3.21 Å and 8 Ba (4 at 3.64 and 4 at 3.88 Å)"}, "lowest_mixture_of_other_formulas": [{"formula": "BaAu2", "space_group": "P6/mmm", "share_of_atoms": 0.4, "formation_energy_eV_per_atom": -0.771, "structure_is_from": "the Materials Project"}, {"formula": "Ba5AuBi3", "space_group": "P6_3/mcm", "share_of_atoms": 0.3, "formation_energy_eV_per_atom": -1.143, "structure_is_from": "our own calculations"}, {"formula": "BaAuBi", "space_group": "P6_3/mmc", "share_of_atoms": 0.3, "formation_energy_eV_per_atom": -0.918}], "energy_above_that_mixture_meV_per_atom": 63}, "notes_on_the_results": {"notes": ["The relaxed crystal is itself among the listed phases, one from Alexandria.", "No lower state came from starting with parallel spins."], "on_the_method": {"known_error": "On compounds with a large volume per atom in our tests, it missed measured formation enthalpies by 0.06 eV per atom and volumes by 1.7% on average. Its competing phases and elements may have used any of our builds. Put on one zero, their energies agreed within 0.13 meV per atom in nine of ten, but about one magnetic run in fifty ended in another state."}}, "run_times": {"relaxation_and_ground_state": ["The learned potential PET-MAD, first guess at the structure, which DFT may not use (5 atoms): 13 s on 4 vCPUs (AMD EPYC).", "Our DFT code, r²SCAN+rVV10 single point, 5 runs (5 atoms): from 8 s (72 k-points, spin-polarised) to 15 s (576 k-points) on 4 vCPUs (AMD EPYC), summing to 53 s.", "Our DFT code, r²SCAN+rVV10 relaxation (5 atoms, 256 k-points, 5 steps): 10 s on 16 vCPUs (AMD EPYC).", "Our DFT code, r²SCAN+rVV10 single point with band energies (5 atoms, 288 k-points, bands at 231 k-points): 8 s on 16 vCPUs (AMD EPYC).", "Our DFT code, r²SCAN+rVV10 single point with density of states (5 atoms, 180 k-points, 1,440-point k-mesh for the density of states): 9 s on 16 vCPUs (AMD EPYC).", "Our DFT code, r²SCAN+rVV10+SOC single point with density of states (5 atoms, 180 k-points, 1,440-point k-mesh for the density of states): 21 s on 16 vCPUs (AMD EPYC).", "Together these used 17 vCPU-minutes."]}}